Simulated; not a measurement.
{"step": "NO* → N* + O*", "face": "Ir(211)", "about": "Part of a network of reactions for the thermal atomic layer deposition of Ir on itself. The slab was cut from the crystal at rev-vdW-DF2's lattice (a = 3.859 Å), and is 8.5 Å thick, with its lowest 50% of atoms held. It has (111) terraces three atoms wide, between (100) steps. In rev-vdW-DF2's tests of this slab with Cl, CO and an adatom, a finer k-mesh than the energies' moved an energy of adsorption by up to 0.008 eV (0.4%), a wider cell (where the site was the same) by 0.009 eV (0.5%), and more held layers by 0.02 eV (1.2%), where the percentages are of those energies' mean size.", "method": "Plane-wave PAW DFT in our DFT code. rev-vdW-DF2 made the structures and vibrations, from starts that learned potentials proposed, and r²SCAN+rVV10, optB88-vdW and RPBE are single points on those structures. optB88-vdW is close kin to rev-vdW-DF2, so their agreement shows little, and RPBE has no dispersion, so it binds large fragments too weakly. A star marks what is adsorbed. Each fragment is alone in its cell on a clean face, where a film that grows is crowded and rough. Energies are electronic, with no zero-point energy unless they say so. The slab is Ir72, with its lowest 36 atoms held, in a cell of 1.09 nm² by 22.5 Å, with a dipole correction. Its k-mesh is 2×2 shifted for structures and 3×3 shifted for energies, which are extrapolated from a Gaussian smearing of 0.2 eV. Each energy had a search for lower electronic states. rev-vdW-DF2's also tested for a magnet, and the other methods have spin only where it found one. Wavenumbers are with the slab held still, so by the reduced mass the stretch of a bond to one of its atoms is too low, by up to about half where that atom is much the lighter. Reactants and products are each at their lowest found, and apart, from runs that aren't among those timed here. Atoms count as bonded within 1.22 times the sum of their covalent radii plus 0.1 Å, and hollows of different stacking aren't told apart.", "search": "The learned potential PET-MAD began 18 scans and 40 guesses with the bonds half made, and refined the lowest, which it also tried at 24 other places. Another learned potential climbed from 32 copies of the lowest tops. DFT tried 3 of the lowest paths, and a lower one may exist. Moves between sites and conformers are taken to be faster than the step. One calculator jumped between all these structures, which is the likely cause of any warning on its trajectory's energy.", "known_errors": ["Against 15 barriers of small molecules on Ru, Rh, Ir and NiAl, derived from measurements (three are those of functionals that match molecular beams, one of them RPBE), the mean absolute error was 0.41 eV (46% of the mean size) in rev-vdW-DF2, 0.50 (55%) in r²SCAN+rVV10, 0.35 (39%) in optB88-vdW and 0.16 (18%) in RPBE. On average rev-vdW-DF2 put the 7 from the gas 0.56 eV (77%) too low, the 5 splittings on the surface 0.29 eV (31%) too low and the 3 recombinations 0.28 eV (22%) too high. In rev-vdW-DF2, 29 differences between them of over 0.2 eV (0.87 on average) were 58% off, and 86% had the right sign. So rev-vdW-DF2 missed our pass mark (0.2 eV and 25%, with differences under 50% off and 85% right in sign). RPBE met it. Trends between faces are barely tested. No measured case had a halogen, a precursor or a large ligand, or was on Mo or a silicide.", "A random 162 steps were searched again on PET-MAD alone, about three times as hard and from another seed. In rev-vdW-DF2 its top was over 0.1 eV lower (about 14% of a typical barrier) in 24, and that much higher in 11. Only 10 of the lower ones were converged saddles that lead to the products, and those were at most 0.5 eV lower.", "As a test of the program alone, VASP made r²SCAN+rVV10 single points on the same structures for 1099 steps of smaller fragments without spin. Its barriers differed from our DFT code's by a mean 0.004 eV (0.6% of their mean size), and by at most 0.03."], "outcome": "In DFT a rough band between a minimum of the reactants and one of the products showed no saddle above both, so the top is the highest minimum on it.", "top_above_the_reactants_eV": {"rev-vdW-DF2": 1.07, "r²SCAN+rVV10": 1.02, "optB88-vdW": 1.1, "RPBE": 1.6, "range": "0.58 eV, 48% of their mean size (0.08 eV without RPBE)"}, "reaction_energy_eV": {"rev-vdW-DF2": -1.29, "r²SCAN+rVV10": -1.44, "optB88-vdW": -1.33, "RPBE": -1.03, "range": "0.41 eV, 32% of their mean size (0.15 eV without RPBE)", "signs": "agree"}, "rates": {"about": "By transition-state theory, at kT/h over the highest in free energy of the top and the two sides, with no tunnelling, diffusion or count of equivalent paths. Where two fragments meet, a constant is per site, and is to be multiplied by both coverages. The adsorbate's atoms vibrate harmonically on a rigid slab, with imaginary modes and those under 50 cm⁻¹ raised to that, which understates the entropy of what is loosely bound.", "°C": [200, 300, 400], "forward": {"rev-vdW-DF2_zero_point_change_to_the_top_eV": -0.04, "rev-vdW-DF2_prefactor_over_the_top_at_300_°C_per_s": "9.6e+11", "log10_rate_constant_per_s": {"rev-vdW-DF2": [0.9, 2.9, 4.3], "r²SCAN+rVV10": [1.5, 3.4, 4.7], "optB88-vdW": [0.6, 2.7, 4.1], "RPBE": [-4.8, -1.8, 0.3], "range": [6.3, 5.2, 4.4], "range_without_RPBE": [0.9, 0.7, 0.6]}}, "backward": {"rev-vdW-DF2_zero_point_change_to_the_top_eV": 0.01, "rev-vdW-DF2_prefactor_over_the_top_at_300_°C_per_s": "8.0e+12", "log10_rate_constant_per_s": {"rev-vdW-DF2": [-12.3, -7.9, -4.7], "r²SCAN+rVV10": [-13.4, -8.8, -5.5], "optB88-vdW": [-13.1, -8.5, -5.3], "RPBE": [-15.3, -10.3, -6.8], "range": [3.0, 2.4, 2.1], "range_without_RPBE": [1.1, 0.9, 0.8]}}}, "in_rev-vdW-DF2": {"apart": {"NO*": "N to 1 Ir", "N*": "N to 2 Ir", "O*": "O to 2 Ir"}, "along_the_path": {"before": {"eV_against_the_top_on_the_structures_mesh": 0.0, "parting_N1–O2_Å": 1.41, "bonded": "N to 3 Ir; O to 2 Ir"}, "top": {"eV_against_the_top_on_the_structures_mesh": 0.0, "parting_N1–O2_Å": 1.41, "bonded": "N to 3 Ir; O to 2 Ir"}, "after": {"eV_against_the_top_on_the_structures_mesh": -1.41, "parting_N1–O2_Å": 2.95, "bonded": "N to 3 Ir; O to 2 Ir"}}, "at_the_top": {"bonds_to_the_slab_Å": {"N1–Ir(s)": [2.0, 2.0, 2.17], "O2–Ir(s)": [2.22, 2.22]}, "own_bonds_Å": {"N1–O2": 1.41}, "bader_charge_e": -0.94, "bader_charges_e": {"N1": -0.4, "O2": -0.54}, "work_function_eV": {"clean": 5.53, "with_it": 5.55}, "d_band_centre_of_the_bonded_atoms_when_clean_eV": -2.1, "largest_move_of_a_slab_atom_Å": 0.12, "wavenumbers_cm-1": "196 281 396 526 530 665", "structure_Å": "N1 0.00 0.00 0.08; O2 -0.68 -0.83 1.00; Ir(s) -1.22 0.74 -1.31; Ir(s) 0.97 -1.05 -1.31; Ir(s) 1.30 1.60 -0.61; Ir(s) -2.67 -1.07 0.05; Ir(s) -0.51 -2.83 0.05"}}, "notes": ["Another path has a saddle in rev-vdW-DF2, at +0.15 eV from this top."], "run_times": ["a search for a fragment's poses with the learned potential PET-MAD (74 atoms): 153 s on 16 vCPUs (AMD EPYC).", "a search for a step's saddles with the learned potential PET-MAD (74 atoms): 274 s on 16 vCPUs (AMD EPYC).", "rev-vdW-DF2 search for a saddle and its ends in our DFT code, with the learned potential PET-MAD choosing the steps (74 atoms): 6,041 s on 16 vCPUs (Intel Xeon).", "rev-vdW-DF2 relaxation of a slab in our DFT code (72 atoms): 37 s on 16 vCPUs (AMD EPYC).", "rev-vdW-DF2 single point on a slab in our DFT code, with a search for lower electronic states, 3 runs (72 to 74 atoms): 26 to 818 s each on 16 vCPUs (AMD EPYC, Intel Xeon).", "r²SCAN+rVV10 single point on a slab in our DFT code, with a search for lower electronic states, 2 runs (72 to 74 atoms): 165 to 419 s each on 16 vCPUs (AMD EPYC, Intel Xeon).", "optB88-vdW single point on a slab in our DFT code, with a search for lower electronic states, 2 runs (72 to 74 atoms): 40 to 154 s each on 16 vCPUs (AMD EPYC, Intel Xeon).", "RPBE single point on a slab in our DFT code, with a search for lower electronic states, 2 runs (72 to 74 atoms): 29 to 47 s each on 16 vCPUs (AMD EPYC).", "searches for saddles and their ends with a learned potential, and not DFT (74 atoms): 12 s on one shared H100.", "rev-vdW-DF2 force constants of an adsorbate by finite differences in our DFT code (74 atoms): 211 s on 16 vCPUs (AMD EPYC)."]}